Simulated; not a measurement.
{"what": "The least recoil energy that knocks Si(OH)₂ off a surface, as in sputtering and in the ion step of plasma atomic layer etching", "surface": "amorphous SiO₂ with 2.1 OSiMe₃ and 2.1 OH per nm²", "kick": "It's given to the group Si(OH)₂, led by its Si, along the outward normal. All its atoms get the same velocity, whereas a real collision usually hits one. Of a recoil of the Si alone, only 45% would be the motion of the group as a whole, so its threshold could be quite different.", "series": "Other records change the material, its ending, the modifier, its coverage, the kicked atoms or the angle.", "method": "Born–Oppenheimer molecular dynamics in plane-wave PAW DFT, with r²SCAN in VASP, a cutoff of 400 eV and no dipole correction. It has Γ alone, Gaussian smearing of 0.08 eV, whose free energy it follows, and the PAW files C, H, O and Si.", "search": "The kicked atoms are given one common velocity, and the rest start still, at 0 K. Velocity Verlet moves them on VASP's forces, with no thermostat and a time step that keeps each move under about 0.1 Å. As bonds stretch, the electrons are solved again from spin-polarised starts, and a lower state is taken. A trial near the threshold then goes back to about where that state became the lower. The energy that it still gains is added to the outward motion of the kicked atoms and their ligands. A trial ends once the leading atom has turned back, or has come clear, with whatever it carries, by 2.5 Å more than the covalent radii's sum and at least 4 Å, or by 0.8 Å less once it's over the whole slab and pulled by under 0.2 eV/Å. One that does neither in 1.6 ps or 700 steps, or that nears the slab's next image, counts as not leaving. One that is clear counts as leaving if it has energy to spare. That is its kinetic energy along the normal, less the binding that remains and the numerical drift of the total energy, of which a hot molecule, or one with atoms that weren't kicked, is charged only its rise's share. The binding comes from the slab and the fragment calculated apart, each neutral and as it stands. Kicks are tried until one that takes it off and one that doesn't lie within 6%. That assumes that a stronger kick never does less, which can fail where the atom runs into others or can take them with it. Where that seemed likely, a weaker kick was tried too.", "limits": "This is one site and one direction, and counts only the first flight. What leaves is taken to be neutral, and the electrons stay in their lowest state that was found. Their total spin is free to change, which a real flight may be too quick for, and would then cost more. There are no vibrations, which would spread the threshold, and no spin–orbit coupling, which would lower it for a heavy open-shell atom. It isn't the ion energy at which sputtering begins, since an ion passes on only part of its energy, and that has to be turned outwards.", "check_against_measurements": "Three thresholds in r²SCAN were checked against electron-beam damage. A threshold's largest part is the energy to free an atom, which was checked by 24 elements' cohesive energies, without zero-point or spin–orbit terms. In r²SCAN those are a mean of 0.36 eV (6%) off, and the differences between elements 0.51 eV (25%), of which 94% have the right sign. The three thresholds meet the marks that were set beforehand, and those differences miss theirs, of 20%. Neither check has a surface of this sort, so it's unchecked.", "slab": "C₉H₃₆O₆₀Si₃₂, over 145 Å². The slab was cut from a glass that the learned potential PET-MAD-S 1.6 quenched from the melt, and that r²SCAN+rVV10 relaxed to zero stress. Its lower part is held, and the cut bonds there are capped with H or OH. That potential chose which silanols to condense, and annealed the top, and r²SCAN+rVV10 then chose among several forms. SiMe₃ took the place of H in half of the silanols. This is one patch of 1.5 nm² of one glass, whose sites differ from each other and from other patches'. It has strained small rings, and hollows about 5 Å deep. Its lattice is r²SCAN+rVV10's, from our DFT code. Its free atoms were relaxed in r²SCAN in VASP, to a largest force of 0.04 eV/Å.", "threshold_in_r²SCAN": {"eV": 17.0, "between_eV": [16.52, 17.43], "found": "as the middle of those two kicks, to within 2.7%", "the_Si_leaves_just_above_it_as": "SiO(OH)₂"}, "the_kicked_atoms": {"about": "In r²SCAN, before the kick. Bonds are judged by distance, up to 1.25 times the covalent radii's sum, but none is counted between a compound's cations, and only one for an H on a non-metal. Bader's charges scatter by about 0.1 e between like atoms.", "kicked_mass_Da": 62.1, "depth_of_the_Si_under_the_highest_atom_Å": 4.83, "bonds_to_the_rest_Å": {"Si–O": [1.63, 1.64]}, "bonds_within_the_group_Å": {"Si–O": [1.59, 1.62], "O–H": [0.97, 0.97]}, "in_the_way": "Going straight, a kicked Si would pass 1.54 Å from H 98. They're 3.89 Å apart at rest, and their covalent radii sum to 1.42.", "Bader_charges_e": {"the_kicked_Si": 3.22, "the_whole_group": 1.6, "mean_of_the_atoms_that_hold_it": {"O": -1.62}}, "the_slab's_gap_on_these_k_points_eV": 5.7}, "frozen_removal_energy": {"about": "The energy to take the kicked atoms far away with every atom frozen, theirs and the slab's, as single points on the r²SCAN structure. The slab and the free atoms are each neutral, and each the lowest that a few starting spins led to. The other methods start from r²SCAN's electronic states, and only rVV10 has long-range dispersion. Nothing relaxes, so it's more than a desorption energy.", "eV": {"r²SCAN": 10.87, "r²SCAN+rVV10": 11.2, "PBEsol": 10.69, "RPBE": 9.26, "HSE06": 10.55}, "the_methods": "agree that it costs energy", "spread_eV": 1.94, "spread_%_of_r²SCAN's": 17.9, "moments_in_r²SCAN_μB": {"free Si(OH)₂": 0, "the slab that is left": 2.0}}, "trials_in_r²SCAN": [{"kick_eV": 15.52, "outcome": "the Si turned back", "after_fs": 186, "steps_calculated": 132, "highest_rise_of_the_group's_centre_Å": 3.9, "gained_by_changes_of_spin_state_eV": 0.02, "drift_of_the_total_energy_%_of_the_kick": 3.2}, {"kick_eV": 16.52, "outcome": "the Si turned back", "after_fs": 188, "steps_calculated": 138, "highest_rise_of_the_group's_centre_Å": 4.26, "gained_by_changes_of_spin_state_eV": 0.04, "drift_of_the_total_energy_%_of_the_kick": 3.0}, {"kick_eV": 17.43, "outcome": "SiO(OH)₂ leaves", "after_fs": 505, "steps_calculated": 364, "highest_rise_of_the_group's_centre_Å": 8.03, "binding_that_remains_eV": -0.01, "spare_eV": 0.31, "drift_of_the_total_energy_%_of_the_kick": 6.7}, {"kick_eV": 18.39, "outcome": "SiO(OH)₂ leaves", "after_fs": 274, "steps_calculated": 203, "highest_rise_of_the_group's_centre_Å": 7.62, "binding_that_remains_eV": 0.04, "spare_eV": 1.39, "drift_of_the_total_energy_%_of_the_kick": 3.9}, {"kick_eV": 19.4, "outcome": "SiO(OH)₂ leaves", "after_fs": 250, "steps_calculated": 191, "highest_rise_of_the_group's_centre_Å": 8.07, "binding_that_remains_eV": 0.04, "spare_eV": 2.32, "gained_by_changes_of_spin_state_eV": 0.01, "drift_of_the_total_energy_%_of_the_kick": 3.3}], "the_slowest_flight_that_left": {"about": "In r²SCAN, after the kick of 17.43 eV. The rise, the kinetic energy and the pull are along the normal, for the centre of mass of the kicked atoms with any ligands that hung on them, less any that have broken away. Their moment is that within the PAW spheres, which hold only part of it.", "columns": ["fs", "rise_Å", "kinetic_energy_eV", "the_cell's_potential_energy_eV", "pull_back_eV_per_Å", "moment_μB"], "rows": [[7.37, 0.53, 15.24, 2.09, 6.29, 0.0], [14.98, 1.02, 11.71, 4.78, 7.95, 0.0], [24.79, 1.55, 7.31, 7.22, 7.89, 0.0], [35.83, 2.02, 4.84, 8.16, 1.88, 0.0], [49.29, 2.52, 3.75, 9.09, 3.7, 0.0], [65.87, 3.01, 2.23, 10.48, 1.52, 0.0], [86.69, 3.5, 1.44, 11.24, 0.57, 0.0], [110.51, 4.0, 1.08, 11.88, 2.88, 0.0], [138.64, 4.5, 0.83, 12.51, 4.2, 0.0], [182.37, 5.01, 0.47, 12.84, -1.71, 0.0], [226.12, 5.5, 0.32, 12.89, 2.58, 0.0], [284.26, 6.01, 0.21, 12.51, -2.02, 0.0], [340.7, 6.5, 0.21, 12.64, -0.86, 0.0], [395.72, 7.01, 0.17, 12.94, 0.81, 0.0], [454.26, 7.5, 0.44, 12.22, -0.85, 0.0], [501.87, 8.01, 0.2, 12.37, 0.49, 0.0]], "hardest_pull_eV_per_Å": 8.5, "at_a_rise_of_Å": 1.33, "as_SiO(OH)₂_comes_clear": {"angle_from_the_normal_deg": 53, "kinetic_energy_of_its_sideways_motion_eV": 1.02, "kinetic_energy_of_its_rotation_and_vibration_eV": 1.21, "kinetic_energy_of_the_slab_eV": 3.46, "largest_move_of_an_atom_of_the_slab_Å": 3.76}}, "tests_of_the_method": {"The frozen removal energy in r²SCAN on a shifted 2×2 mesh": {"eV": 10.87, "difference_eV": 0.0, "difference_%": 0.0}, "The whole search in PBEsol, on the slab relaxed in it at the same lattice": {"eV": 16.06, "difference_eV": -0.92, "difference_%": -5.4, "between_eV": [15.63, 16.49]}, "The whole search in RPBE, on the slab relaxed in it at the same lattice": {"eV": 14.9, "difference_eV": -2.08, "difference_%": -12.2, "between_eV": [14.67, 15.13]}}, "structure": {"about": "In Å, with atoms counted from 0.", "cell": [[12.048, 0.0, 0.0], [-0.184, 12.041, 0.0], [0.0, 0.0, 27.5]], "symbols": ["O", "Si", "Si", "Si", "O", "Si", "O", "O", "O", "O", "O", "O", "O", "O", "O", "O", "Si", "Si", "Si", "Si", "Si", "Si", "O", "Si", "O", "O", "O", "O", "O", "O", "O", "O", "O", "Si", "O", "O", "Si", "O", "O", "O", "Si", "O", "Si", "O", "Si", "Si", "Si", "Si", "O", "O", "O", "Si", "O", "O", "O", "O", "Si", "O", "O", "O", "O", "Si", "O", "O", "O", "O", "Si", "O", "Si", "O", "Si", "Si", "O", "Si", "Si", "O", "O", "O", "Si", "O", "H", "H", "O", "O", "H", "H", "H", "H", "O", "O", "H", "O", "H", "O", "H", "O", "Si", "C", "H", "H", "H", "C", "H", "H", "H", "C", "H", "H", "H", "O", "Si", "C", "H", "H", "H", "C", "H", "H", "H", "C", "H", "H", "H", "O", "Si", "C", "H", "H", "H", "C", "H", "H", "H", "C", "H", "H", "H"], "positions": [[8.161, 3.645, 3.092], [6.606, 3.958, 3.436], [6.571, 8.685, 3.449], [0.771, 0.764, 3.654], [7.192, 10.182, 3.744], [9.444, 3.98, 4.027], [5.076, 8.57, 4.086], [7.549, 7.546, 4.092], [5.941, 2.668, 4.148], [2.237, 0.405, 4.21], [6.488, 5.182, 4.481], [9.145, 0.083, 4.704], [11.695, 0.874, 4.784], [9.067, 5.368, 4.81], [3.884, 10.753, 4.875], [9.703, 2.679, 4.951], [7.654, 6.183, 4.968], [7.948, 10.878, 5.0], [10.2, 1.178, 5.301], [4.285, 9.267, 5.312], [3.005, 4.293, 5.33], [3.326, 0.06, 5.346], [8.806, 9.659, 5.647], [5.364, 2.515, 5.668], [4.468, 1.167, 5.663], [2.974, 5.887, 5.467], [2.968, 8.441, 5.835], [4.383, 3.751, 5.983], [1.806, 3.582, 6.162], [6.863, 11.426, 6.101], [7.329, 6.425, 6.535], [5.329, 9.28, 6.562], [2.308, 11.819, 6.685], [2.832, 7.022, 6.576], [6.534, 2.609, 6.806], [10.338, 1.096, 6.908], [9.202, 9.463, 7.211], [4.128, 7.025, 7.569], [10.677, 10.014, 7.491], [11.737, 3.251, 7.582], [1.306, 3.308, 7.683], [9.01, 7.953, 7.716], [7.097, 11.47, 7.705], [9.04, 3.155, 7.819], [4.963, 8.39, 7.91], [7.667, 7.07, 7.973], [10.458, 2.343, 7.952], [7.597, 2.425, 8.021], [1.396, 6.796, 7.3], [7.928, 0.845, 8.085], [8.172, 10.343, 8.1], [2.01, 0.283, 8.143], [1.971, 1.916, 8.229], [0.325, 11.809, 8.38], [6.407, 7.977, 8.496], [1.709, 4.577, 8.643], [11.401, 10.607, 8.808], [5.852, 11.258, 8.715], [3.968, 9.239, 8.856], [7.955, 6.023, 9.153], [2.766, 11.611, 9.263], [1.172, 6.119, 8.768], [7.075, 2.756, 9.524], [0.22, 9.361, 9.361], [10.735, 1.807, 9.445], [10.307, 11.247, 9.851], [3.362, 10.263, 9.955], [11.721, 6.121, 9.387], [5.955, 11.206, 10.362], [9.729, 7.042, 10.825], [10.294, 0.701, 10.534], [8.304, 6.256, 10.742], [2.268, 9.508, 10.889], [7.331, 1.849, 10.869], [1.142, 8.479, 10.366], [4.566, 10.651, 10.947], [6.239, 0.666, 10.917], [8.762, 1.087, 10.923], [11.256, 6.546, 10.914], [0.111, 7.829, 11.424], [5.891, 4.253, 2.189], [6.495, 8.504, 2.0], [0.771, 2.226, 2.933], [0.269, 11.59, 2.618], [10.634, 4.226, 3.212], [2.94, 4.14, 3.884], [1.397, 2.37, 2.221], [11.44, 11.547, 2.236], [1.944, 7.193, 9.733], [7.14, 10.203, 10.846], [7.972, 10.212, 10.352], [7.147, 7.112, 11.484], [6.997, 8.045, 11.272], [8.572, 4.865, 11.476], [7.928, 4.2, 11.769], [11.531, 5.334, 11.911], [11.861, 4.924, 13.481], [10.252, 4.533, 14.323], [9.594, 5.409, 14.312], [9.726, 3.726, 13.807], [10.402, 4.236, 15.366], [0.949, 3.457, 13.39], [0.497, 2.656, 12.798], [1.891, 3.732, 12.905], [1.186, 3.06, 14.382], [0.66, 6.353, 14.326], [0.023, 7.243, 14.346], [0.91, 6.096, 15.361], [1.589, 6.627, 13.816], [11.191, 0.742, 11.861], [11.102, 11.896, 13.278], [0.847, 11.552, 13.61], [0.961, 11.005, 14.553], [1.299, 10.943, 12.823], [1.61, 0.436, 13.692], [10.526, 0.854, 14.651], [10.505, 0.264, 15.574], [11.077, 1.775, 14.855], [9.494, 1.128, 14.411], [10.132, 10.321, 13.073], [10.539, 9.671, 12.293], [10.142, 9.751, 14.009], [9.082, 10.522, 12.832], [7.06, 2.794, 12.153], [5.643, 3.378, 12.88], [6.197, 4.641, 14.12], [6.657, 5.506, 13.634], [5.338, 5.007, 14.693], [6.917, 4.222, 14.83], [4.629, 4.153, 11.528], [5.223, 4.882, 10.966], [4.252, 3.41, 10.818], [3.766, 4.692, 11.932], [4.768, 1.953, 13.686], [3.874, 2.307, 14.211], [4.45, 1.208, 12.951], [5.407, 1.451, 14.42]], "held_atoms": [0, 1, 2, 3, 4, 5, 6, 7, 8, 9, 10, 11, 12, 13, 14, 15, 16, 17, 18, 19, 21, 22, 26, 29, 31, 32, 80, 81, 82, 83, 84, 85, 86, 87], "kicked_atoms": [71, 91, 92, 93, 94], "direction_of_the_kick": [0, 0, 1], "moves_of_over_0.2_Å_by_the_end_of_the_trial_at_17.43_eV": {"O 25": [-0.37, -0.13, 0.21], "O 28": [0.21, -0.35, 0.01], "O 34": [0.12, -0.32, -0.08], "Si 36": [0.0, -0.27, -0.04], "O 37": [0.19, -0.08, -0.12], "O 38": [0.04, -0.4, 0.09], "Si 40": [0.07, -0.26, -0.04], "O 41": [0.02, -0.26, -0.14], "Si 44": [0.19, -0.1, -0.03], "Si 45": [0.04, -0.29, 0.05], "Si 47": [0.12, -0.19, -0.04], "O 48": [0.26, -0.07, 0.4], "O 49": [0.23, -0.18, 0.02], "O 50": [-0.03, -0.23, -0.06], "O 52": [0.02, -0.19, 0.1], "O 53": [0.05, -0.29, -0.07], "O 55": [0.3, -0.33, -0.03], "Si 56": [0.08, -0.28, 0.01], "O 59": [-0.11, -0.51, -0.24], "Si 61": [0.27, -0.39, 0.16], "O 62": [0.16, -0.2, -0.02], "O 63": [0.25, -0.25, -0.04], "O 64": [0.14, -0.33, -0.06], "O 65": [0.23, -0.35, 0.18], "O 67": [0.39, -0.73, 0.42], "Si 68": [0.17, 0.19, 0.11], "O 69": [3.26, 3.7, 9.85], "Si 70": [0.14, -0.28, 0.0], "Si 71": [5.7, 4.15, 8.85], "O 72": [0.2, -0.17, 0.01], "Si 73": [0.27, 0.03, 0.09], "O 75": [0.23, -0.13, -0.07], "O 76": [0.14, 0.13, 0.33], "O 77": [0.21, -0.1, 0.05], "Si 78": [1.25, -0.46, 0.29], "O 88": [-0.06, -0.49, 0.59], "O 89": [0.33, 0.37, -0.06], "H 90": [-0.27, -0.37, -0.17], "O 91": [7.64, 1.84, 7.93], "H 92": [7.29, 0.18, 8.54], "O 93": [5.68, 6.37, 6.79], "H 94": [6.14, 7.91, 6.14], "O 95": [1.03, -0.11, 0.6], "Si 96": [1.18, 0.84, 0.62], "C 97": [1.15, 1.85, 0.34], "H 98": [1.02, 0.55, -0.28], "H 99": [1.4, 2.44, 1.89], "H 100": [0.94, 3.23, -0.88], "C 101": [0.82, 0.82, 1.47], "H 102": [0.56, 1.0, 2.62], "H 103": [0.26, -0.08, 1.14], "H 104": [1.41, 1.45, 1.16], "C 105": [1.88, 0.4, -0.5], "H 106": [2.56, 0.55, -0.82], "H 107": [2.21, 0.51, -0.62], "H 108": [1.37, -0.52, -0.78], "O 109": [0.23, -0.19, -0.03], "Si 110": [-0.21, 0.61, 0.18], "C 111": [-0.42, 0.39, 0.69], "H 112": [-0.79, 0.5, 0.72], "H 113": [-0.42, 0.2, 0.88], "H 114": [-0.24, 0.24, 0.77], "C 115": [0.07, 1.32, -0.6], "H 116": [-0.01, 1.94, -0.43], "H 117": [0.31, 1.1, -1.09], "H 118": [0.17, 1.4, -0.8], "C 119": [-0.42, 0.74, 0.55], "H 120": [-0.22, 0.48, 1.28], "H 121": [-0.91, 1.3, 0.6], "H 122": [-0.16, 0.44, 0.04], "O 123": [0.57, 0.18, -0.02], "Si 124": [1.36, 0.21, 0.66], "C 125": [1.83, 0.39, 0.03], "H 126": [1.41, 0.31, -0.24], "H 127": [2.31, 0.46, 0.38], "H 128": [2.13, 0.44, -0.48], "C 129": [0.64, -0.1, 1.57], "H 130": [-0.7, -1.42, 2.67], "H 131": [0.76, 1.7, 2.39], "H 132": [1.38, -0.88, 0.1], "C 133": [2.25, 0.39, 1.28], "H 134": [3.31, 0.6, 1.68], "H 135": [1.63, 0.59, 2.16], "H 136": [2.42, 0.16, 0.46]}}, "run_times": ["r²SCAN relaxation in VASP (137 atoms): 1,265 s on 32 vCPUs (AMD EPYC).", "single point in VASP (r²SCAN), 7 runs (131 to 137 atoms): 62 to 1,538 s each on 32 vCPUs (AMD EPYC, Intel Xeon).", "single points of a free atom or molecule in VASP, in several spin states (r²SCAN), 4 runs (5 to 6 atoms): 69 to 423 s each on 16 vCPUs (AMD EPYC, Intel Xeon).", "a leg of a r²SCAN trajectory in VASP, 15 runs (137 atoms): 1,730 to 4,772 s each on 32 vCPUs (AMD EPYC, Intel Xeon).", "PBEsol relaxation in VASP (137 atoms): 364 s on 32 vCPUs (Intel Xeon).", "a leg of a PBEsol trajectory in VASP, 5 runs (137 atoms): 1,215 to 4,766 s each on 32 vCPUs (AMD EPYC, Intel Xeon).", "single point in VASP (PBEsol), 2 runs (131 atoms): 138 to 185 s each on 32 vCPUs (Intel Xeon).", "single points of a free atom or molecule in VASP, in several spin states (PBEsol), 2 runs (6 atoms): 28 to 30 s each on 16 vCPUs (AMD EPYC, Intel Xeon).", "RPBE relaxation in VASP (137 atoms): 1,052 s on 32 vCPUs (AMD EPYC).", "a leg of a RPBE trajectory in VASP, 9 runs (137 atoms): 308 to 4,563 s each on 32 vCPUs (AMD EPYC, Intel Xeon).", "single point in VASP (RPBE), 3 runs (131 atoms): 120 to 218 s each on 32 vCPUs (AMD EPYC, Intel Xeon).", "single points of a free atom or molecule in VASP, in several spin states (RPBE), 3 runs (6 atoms): 27 to 33 s each on 16 vCPUs (AMD EPYC).", "single points in VASP (r²SCAN, r²SCAN+rVV10, PBEsol, RPBE), 2 runs (132 to 137 atoms): 151 to 744 s each on 32 vCPUs (AMD EPYC).", "single points of a free atom or molecule in VASP, in several spin states (r²SCAN, r²SCAN+rVV10, PBEsol, RPBE) (5 atoms): 78 s on 16 vCPUs (Intel Xeon).", "r²SCAN single point in VASP, with Bader's charges by critic2 (137 atoms): 113 s on 32 vCPUs (AMD EPYC).", "single points in VASP (r²SCAN, HSE06), 2 runs (132 to 137 atoms): 504 to 1,653 s each on 32 vCPUs (AMD EPYC).", "single points of a free atom or molecule in VASP, in several spin states (r²SCAN, HSE06) (5 atoms): 70 s on 16 vCPUs (Intel Xeon)."]}